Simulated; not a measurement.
{"formula": "Ca2AgF6", "space_group": "P-1", "property": "infrared spectrum", "method": {"name": "r²SCAN, from the harmonic vibrations at Γ and the Born charges, with those charges from Berry phases, and with the electronic permittivity in HSE06", "program": "dft", "known_error": "In our tests of r²SCAN on 200 measured infrared and Raman lines of 41 crystals, half of the frequencies were within 1.6% and nine in ten within 7%, soft ones worst, but no intensity was compared with a measurement; none of those tests was on a magnet."}, "notes": ["In our tests HSE06's electronic permittivity was 5% below the measured one in MnO, and 7 to 25% below PBEsol+U's in four oxides.", "By symmetry, the optical modes are 12Ag, seen in Raman spectra alone; and 12Au, seen in infrared spectra alone.", "Only a few kinds of bond are examined in naming a mode's motion, so it may also stretch others.", "The lines are at their harmonic, transverse frequencies. Stability away from Γ wasn't calculated. Intensities are areas, averaged over directions and for a mole of the formula as it's written. A relative one has the largest as 100, and is null where symmetry forbids the line. Only the main shares of the kinetic energy are given.", "The remaining notes are on the crystal's structure and ground state.", "r²SCAN can choose the wrong magnetic order, or give one to a crystal that really has none."], "caution": "The crystal's structure or ground state is in some doubt; see the notes after the results.", "structure": {"cell": {"a": 3.901, "b": 5.453, "c": 6.442, "alpha": 108.82, "beta": 106.23, "gamma": 94.37}, "sites": [["Ag", "1a", 0, 0, 0], ["Ca", "2i", 0.3256, 0.3341, 0.6652], ["F", "2i", 0.1615, 0.4628, 0.3456], ["F", "2i", 0.1889, 0.9513, 0.3291], ["F", "2i", 0.4539, 0.2563, 0.0134]], "relaxed_in": "r²SCAN", "starting_structure": "a calculated one from the Alexandria database"}, "values": {"infrared_active_lines": 12, "strongest_line_cm-1": 331, "its_intensity_km_per_mol": 547, "total_intensity_km_per_mol": 2364, "highest_polar_longitudinal_frequency_cm-1": 495, "lines": [{"frequency_cm-1": 108, "symmetry": "Au", "relative_intensity": 2, "raman_active": false, "kinetic_energy": "Ag 55%, Ca 29%, F 16%"}, {"frequency_cm-1": 119, "symmetry": "Au", "relative_intensity": 6, "raman_active": false, "kinetic_energy": "F 49%, Ag 35%, Ca 16%"}, {"frequency_cm-1": 142, "symmetry": "Ag", "relative_intensity": null, "raman_active": true, "kinetic_energy": "F 82%, Ca 18%"}, {"frequency_cm-1": 158, "symmetry": "Au", "relative_intensity": 15, "raman_active": false, "kinetic_energy": "F 82%"}, {"frequency_cm-1": 166, "symmetry": "Ag", "relative_intensity": null, "raman_active": true, "kinetic_energy": "Ca 62%, F 38%"}, {"frequency_cm-1": 176, "symmetry": "Au", "relative_intensity": 18, "raman_active": false, "kinetic_energy": "F 73%, Ag 15%"}, {"frequency_cm-1": 192, "symmetry": "Ag", "relative_intensity": null, "raman_active": true, "kinetic_energy": "F 84%, Ca 16%"}, {"frequency_cm-1": 197, "symmetry": "Au", "relative_intensity": 0, "raman_active": false, "kinetic_energy": "F 62%, Ag 27%"}, {"frequency_cm-1": 217, "symmetry": "Ag", "relative_intensity": null, "raman_active": true, "kinetic_energy": "F 85%, Ca 15%"}, {"frequency_cm-1": 223, "symmetry": "Ag", "relative_intensity": null, "raman_active": true, "kinetic_energy": "Ca 52%, F 48%", "motion": "stretches Ca–F"}, {"frequency_cm-1": 236, "symmetry": "Ag", "relative_intensity": null, "raman_active": true, "kinetic_energy": "F 74%, Ca 26%"}, {"frequency_cm-1": 243, "symmetry": "Au", "relative_intensity": 63, "raman_active": false, "kinetic_energy": "Ca 59%, F 33%", "motion": "stretches Ca–F"}, {"frequency_cm-1": 255, "symmetry": "Au", "relative_intensity": 78, "raman_active": false, "kinetic_energy": "F 61%, Ca 39%", "motion": "stretches Ca–F"}, {"frequency_cm-1": 272, "symmetry": "Ag", "relative_intensity": null, "raman_active": true, "kinetic_energy": "Ca 67%, F 33%"}, {"frequency_cm-1": 297, "symmetry": "Ag", "relative_intensity": null, "raman_active": true, "kinetic_energy": "F 80%, Ca 20%", "motion": "stretches Ca–F"}, {"frequency_cm-1": 300, "symmetry": "Au", "relative_intensity": 79, "raman_active": false, "kinetic_energy": "F 79%", "motion": "stretches Ca–F"}, {"frequency_cm-1": 320, "symmetry": "Ag", "relative_intensity": null, "raman_active": true, "kinetic_energy": "F 92%", "motion": "stretches Ag–F"}, {"frequency_cm-1": 330, "symmetry": "Ag", "relative_intensity": null, "raman_active": true, "kinetic_energy": "F 96%", "motion": "stretches Ca–F"}, {"frequency_cm-1": 331, "symmetry": "Au", "relative_intensity": 100, "raman_active": false, "kinetic_energy": "F 73%, Ca 18%", "motion": "stretches Ca–F"}, {"frequency_cm-1": 341, "symmetry": "Au", "relative_intensity": 49, "raman_active": false, "kinetic_energy": "F 87%"}, {"frequency_cm-1": 359, "symmetry": "Au", "relative_intensity": 19, "raman_active": false, "kinetic_energy": "F 82%, Ag 16%", "motion": "stretches Ag–F"}, {"frequency_cm-1": 373, "symmetry": "Au", "relative_intensity": 2, "raman_active": false, "kinetic_energy": "F 89%"}, {"frequency_cm-1": 393, "symmetry": "Ag", "relative_intensity": null, "raman_active": true, "kinetic_energy": "F 89%", "motion": "stretches Ca–F"}, {"frequency_cm-1": 408, "symmetry": "Ag", "relative_intensity": null, "raman_active": true, "kinetic_energy": "F 98%", "motion": "stretches Ag–F"}]}, "ground_state": {"method": "r²SCAN", "program": "dft", "energy_above_hull_meV_per_atom": 39, "magnetic_order": "ferromagnetic"}, "notes_on_the_results": {"notes": ["The Born charges, as means over directions and each element's atoms, are 2.15 for Ag, 2.45 for Ca and −1.17 for F. A line's dipole needn't follow from the mean Born charges, since their principal values run from 1.56 to 2.80 for Ag and from −1.65 to −0.85 for F.", "The remaining notes are on the crystal's structure and ground state.", "The crystal's relaxation began in space group Immm with 9 atoms in the primitive cell, and didn't keep that symmetry.", "Without a U, the gap in r²SCAN of a compound with moments on an open d shell can be several times too narrow."]}, "run_times": {"this_property": ["r²SCAN finite-difference Γ-point phonons with their ground state (9 atoms, 200 k-points, spin-polarised): 3.4 min on 16 vCPUs (Intel Xeon).", "r²SCAN single point with Berry-phase polarisation, 28 runs (9 atoms, 420 k-points, spin-polarised): 12 to 49 s each on 16 vCPUs (Intel Xeon), summing to 14 min.", "HSE06 single point (9 atoms, 80 k-points, spin-polarised): 66 s on 16 vCPUs (Intel Xeon).", "HSE06 DFPT permittivity and Born charges with their ground state (9 atoms, 80 k-points, further k-points of its own for the field's response, spin-polarised): 6.4 min on 32 vCPUs (Intel Xeon).", "Together these used 8.3 vCPU-hours."]}}